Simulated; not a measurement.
{"material": "amorphous Y₀.₆Ho₀.₄O₁.₅ on 4H-SiC", "family": "amorphous insulators on GaN and silicon carbide", "design": {"channel": "4H-SiC", "host": "Y", "guest": "Ho", "share": 0.4, "nitrogen": 0}, "what": "one periodic stack of partly crystallised Y₀.₆Ho₀.₄O₁.₅ and 4H-SiC(0001), with two interfaces", "formula": "Ho15Y23C120H24O69Si120", "method": "Quenched from the melt with the learned potential PET-MAD, and partly relaxed in r²SCAN (our DFT code) with the channel's inner planes held. The barriers use this stack's line-up, HSE06 edges for the channel, and dielectric-dependent PBE0 edges for the vibrating glass. The channel is two mirrored halves, whose backs are capped with hydrogen and face each other across a gap.", "check_against_measurements": {"summary": "Barriers for holes were compared with 18 photoemission values from three groups, mostly of simple oxides on GaN. A change of insulator within one group's values was 0.63 eV off, against 1.03 eV for predicting no change, but among the metal oxides alone it was hardly better than predicting no change. Barriers for electrons failed the same check (1.6 eV off, no better than no change), and oxynitrides, the interface's own dipole and the other properties are unchecked.", "properties": {"barrier for holes": {"bar": "missed, with an error in a change of 0.63 eV, where 0.5 was allowed and predicting no change gives 1.03", "least_change_taken_as_resolved": "0.65 eV"}}, "failed": {"barrier for electrons": "an error in a change of 1.63 eV, against a bar of 0.50 and 1.60 for predicting no change"}}, "known_limit": "Against 12 measured cases on GaN and SiC, ten of this method's conduction edges were within about 0.8 eV, as often high as low. MgO's was about 3 eV too low, and that of an oxide of Al and Ti 1.5 eV too high. So a change in the barrier for electrons between insulators was no better than predicting none. Where our DFT code holds a lanthanide's 4f shell in the core, it uses pslibrary's PAW files with an added f projector. That projector was set by agreement with VASP, so a repeat in VASP isn't wholly independent.", "caveats": ["The learned potential treated Ho as Y. DFT has Ho with its 4f shell in the core, so the edges leave out any 4f levels.", "By our own rule, a cell is partly crystallised if its cations' strongest Bragg peak is over half a perfect crystal's. Glassy ones have 0.15 to 0.4 of it, and some lie between.", "The hybrid's gaps of these glasses can miss those of real films by about 2 eV either way. Silica's is 9.9 eV against a measured 8.9 (Afanas'ev and Stesmans, 2000), and MgO's barriers on GaN are 2.3 eV for holes and 0.1 for electrons, against a measured 1.2 and 2.8 (Supardan and colleagues, 2019)."], "quench_ps": 13.8, "partly_crystallised": true, "strongest_bragg_peak_of_the_cations": 0.582, "barriers_ev": {"electrons": -0.589, "holes": 3.053}, "r2scan_gap_at_one_k_point_ev": 1.068, "largest_force_left_ev_angstrom": 0.106, "structure_from_learned_potential": {"lattice_angstrom": [[9.228, 5.328, 0.0], [-9.228, 5.328, 0.0], [0.0, 0.0, 48.321]], "sites_fractional": [["Si", 0.9936, 0.4932, 0.5673], ["Si", 0.1696, 0.8368, 0.5674], ["Si", 0.0034, 0.9986, 0.5668], ["Si", 0.1599, 0.329, 0.567], ["Si", 0.331, 0.6651, 0.5687], ["Si", 0.3321, 0.1681, 0.5666], ["Si", 0.4948, 0.4977, 0.5677], ["Si", 0.6665, 0.8315, 0.5666], ["Si", 0.4994, 0.9983, 0.5668], ["Si", 0.6622, 0.3354, 0.5671], ["Si", 0.8389, 0.6661, 0.5679], ["Si", 0.8312, 0.1647, 0.5674], ["C", 0.164, 0.6648, 0.5553], ["C", 0.3347, 0.0017, 0.5539], ["C", 0.1659, 0.1661, 0.5535], ["C", 0.3296, 0.4984, 0.5548], ["C", 0.4989, 0.831, 0.5543], ["C", 0.4971, 0.3344, 0.5538], ["C", 0.667, 0.6637, 0.5553], ["C", 0.8337, 0.999, 0.5545], ["C", 0.6656, 0.1673, 0.5547], ["C", 0.8312, 0.4986, 0.5538], ["C", 0.0015, 0.8323, 0.554], ["C", 0.9957, 0.3296, 0.5537], ["Si", 0.1662, 0.6663, 0.5157], ["Si", 0.3334, 0.0002, 0.515], ["Si", 0.1665, 0.1666, 0.5149], ["Si", 0.3327, 0.4999, 0.5155], ["Si", 0.4995, 0.8327, 0.5152], ["Si", 0.4994, 0.3338, 0.515], ["Si", 0.6667, 0.6658, 0.5155], ["Si", 0.8335, 0.0001, 0.5152], ["Si", 0.6667, 0.167, 0.5153], ["Si", 0.833, 0.5, 0.5151], ["Si", 0.0002, 0.8329, 0.5151], ["Si", 0.999, 0.3326, 0.515], ["C", 0.1667, 0.5, 0.5021], ["C", 0.3333, 0.8333, 0.5021], ["C", 0.1667, 1.0, 0.5021], ["C", 0.3333, 0.3333, 0.5021], ["C", 0.5, 0.6667, 0.5021], ["C", 0.5, 0.1667, 0.5021], ["C", 0.6667, 0.5, 0.5021], ["C", 0.8333, 0.8333, 0.5021], ["C", 0.6667, 1.0, 0.5021], ["C", 0.8333, 0.3333, 0.5021], ["C", 0.0, 0.6667, 0.5021], ["C", 0.0, 0.1667, 0.5021], ["Si", 0.1667, 0.5, 0.4629], ["Si", 0.3333, 0.8333, 0.4629], ["Si", 0.1667, 1.0, 0.4629], ["Si", 0.3333, 0.3333, 0.4629], ["Si", 0.5, 0.6667, 0.4629], ["Si", 0.5, 0.1667, 0.4629], ["Si", 0.6667, 0.5, 0.4629], ["Si", 0.8333, 0.8333, 0.4629], ["Si", 0.6667, 1.0, 0.4629], ["Si", 0.8333, 0.3333, 0.4629], ["Si", 0.0, 0.6667, 0.4629], ["Si", 0.0, 0.1667, 0.4629], ["C", 0.1667, 0.6667, 0.4499], ["C", 0.3333, 0.0, 0.4499], ["C", 0.1667, 0.1667, 0.4499], ["C", 0.3333, 0.5, 0.4499], ["C", 0.5, 0.8333, 0.4499], ["C", 0.5, 0.3333, 0.4499], ["C", 0.6667, 0.6667, 0.4499], ["C", 0.8333, 0.0, 0.4499], ["C", 0.6667, 0.1667, 0.4499], ["C", 0.8333, 0.5, 0.4499], ["C", 0.0, 0.8333, 0.4499], ["C", 0.0, 0.3333, 0.4499], ["Si", 0.1667, 0.6667, 0.4108], ["Si", 0.3333, 0.0, 0.4108], ["Si", 0.1667, 0.1667, 0.4108], ["Si", 0.3333, 0.5, 0.4108], ["Si", 0.5, 0.8333, 0.4108], ["Si", 0.5, 0.3333, 0.4108], ["Si", 0.6667, 0.6667, 0.4108], ["Si", 0.8333, 0.0, 0.4108], ["Si", 0.6667, 0.1667, 0.4108], ["Si", 0.8333, 0.5, 0.4108], ["Si", 0.0, 0.8333, 0.4108], ["Si", 0.0, 0.3333, 0.4108], ["C", 1.0, 0.5, 0.3979], ["C", 0.1667, 0.8333, 0.3979], ["C", 0.0, 0.0, 0.3979], ["C", 0.1667, 0.3333, 0.3979], ["C", 0.3333, 0.6667, 0.3979], ["C", 0.3333, 0.1667, 0.3979], ["C", 0.5, 0.5, 0.3979], ["C", 0.6667, 0.8333, 0.3979], ["C", 0.5, 1.0, 0.3979], ["C", 0.6667, 0.3333, 0.3979], ["C", 0.8333, 0.6667, 0.3979], ["C", 0.8333, 0.1667, 0.3979], ["Si", 1.0, 0.5, 0.3587], ["Si", 0.1667, 0.8333, 0.3587], ["Si", 0.0, 0.0, 0.3587], ["Si", 0.1667, 0.3333, 0.3587], ["Si", 0.3333, 0.6667, 0.3587], ["Si", 0.3333, 0.1667, 0.3587], ["Si", 0.5, 0.5, 0.3587], ["Si", 0.6667, 0.8333, 0.3587], ["Si", 0.5, 1.0, 0.3587], ["Si", 0.6667, 0.3333, 0.3587], ["Si", 0.8333, 0.6667, 0.3587], ["Si", 0.8333, 0.1667, 0.3587], ["C", 0.1667, 0.6667, 0.3457], ["C", 0.3333, 0.0, 0.3457], ["C", 0.1667, 0.1667, 0.3457], ["C", 0.3333, 0.5, 0.3457], ["C", 0.5, 0.8333, 0.3457], ["C", 0.5, 0.3333, 0.3457], ["C", 0.6667, 0.6667, 0.3457], ["C", 0.8333, 0.0, 0.3457], ["C", 0.6667, 0.1667, 0.3457], ["C", 0.8333, 0.5, 0.3457], ["C", 0.0, 0.8333, 0.3457], ["C", 0.0, 0.3333, 0.3457], ["H", 0.1667, 0.6667, 0.3235], ["H", 0.3333, 0.0, 0.3235], ["H", 0.1667, 0.1667, 0.3235], ["H", 0.3333, 0.5, 0.3235], ["H", 0.5, 0.8333, 0.3235], ["H", 0.5, 0.3333, 0.3235], ["H", 0.6667, 0.6667, 0.3235], ["H", 0.8333, 0.0, 0.3235], ["H", 0.6667, 0.1667, 0.3235], ["H", 0.8333, 0.5, 0.3235], ["H", 0.0, 0.8333, 0.3235], ["H", 0.0, 0.3333, 0.3235], ["Si", 0.0039, 0.5074, 0.9995], ["Si", 0.1736, 0.8441, 0.9993], ["Si", 0.0023, 0.0026, 0.0012], ["Si", 0.1724, 0.3324, 0.9987], ["Si", 0.3321, 0.6664, 0.9988], ["Si", 0.3462, 0.1725, 0.0003], ["Si", 0.5017, 0.5062, 0.9993], ["Si", 0.672, 0.8381, 0.0007], ["Si", 0.5034, 0.9987, 0.9982], ["Si", 0.6722, 0.341, 0.0001], ["Si", 0.8384, 0.6715, 0.9992], ["Si", 0.839, 0.173, 0.9978], ["C", 0.1697, 0.6731, 0.0124], ["C", 0.3414, 0.004, 0.013], ["C", 0.1728, 0.1679, 0.0128], ["C", 0.3334, 0.5011, 0.0125], ["C", 0.5015, 0.8331, 0.0125], ["C", 0.5062, 0.3413, 0.0133], ["C", 0.6712, 0.6707, 0.0128], ["C", 0.8371, 0.0065, 0.013], ["C", 0.6698, 0.1693, 0.0115], ["C", 0.838, 0.5054, 0.0132], ["C", 0.0031, 0.8366, 0.0131], ["C", 0.0054, 0.3378, 0.0115], ["Si", 0.1672, 0.6679, 0.0516], ["Si", 0.335, 0.0004, 0.0519], ["Si", 0.1679, 0.1671, 0.0519], ["Si", 0.333, 0.5, 0.0517], ["Si", 0.4998, 0.8332, 0.0517], ["Si", 0.501, 0.3348, 0.052], ["Si", 0.6674, 0.667, 0.0518], ["Si", 0.8338, 0.0015, 0.0521], ["Si", 0.6671, 0.1668, 0.0513], ["Si", 0.8341, 0.5011, 0.052], ["Si", 0.0004, 0.8335, 0.052], ["Si", 0.0009, 0.334, 0.0513], ["C", 0.1667, 0.5, 0.065], ["C", 0.3333, 0.8333, 0.065], ["C", 0.1667, 1.0, 0.065], ["C", 0.3333, 0.3333, 0.065], ["C", 0.5, 0.6667, 0.065], ["C", 0.5, 0.1667, 0.065], ["C", 0.6667, 0.5, 0.065], ["C", 0.8333, 0.8333, 0.065], ["C", 0.6667, 1.0, 0.065], ["C", 0.8333, 0.3333, 0.065], ["C", 0.0, 0.6667, 0.065], ["C", 0.0, 0.1667, 0.065], ["Si", 0.1667, 0.5, 0.1042], ["Si", 0.3333, 0.8333, 0.1042], ["Si", 0.1667, 1.0, 0.1042], ["Si", 0.3333, 0.3333, 0.1042], ["Si", 0.5, 0.6667, 0.1042], ["Si", 0.5, 0.1667, 0.1042], ["Si", 0.6667, 0.5, 0.1042], ["Si", 0.8333, 0.8333, 0.1042], ["Si", 0.6667, 1.0, 0.1042], ["Si", 0.8333, 0.3333, 0.1042], ["Si", 0.0, 0.6667, 0.1042], ["Si", 0.0, 0.1667, 0.1042], ["C", 0.1667, 0.6667, 0.1173], ["C", 0.3333, 0.0, 0.1173], ["C", 0.1667, 0.1667, 0.1173], ["C", 0.3333, 0.5, 0.1173], ["C", 0.5, 0.8333, 0.1173], ["C", 0.5, 0.3333, 0.1173], ["C", 0.6667, 0.6667, 0.1173], ["C", 0.8333, 0.0, 0.1173], ["C", 0.6667, 0.1667, 0.1173], ["C", 0.8333, 0.5, 0.1173], ["C", 0.0, 0.8333, 0.1173], ["C", 0.0, 0.3333, 0.1173], ["Si", 0.1667, 0.6667, 0.1563], ["Si", 0.3333, 0.0, 0.1563], ["Si", 0.1667, 0.1667, 0.1563], ["Si", 0.3333, 0.5, 0.1563], ["Si", 0.5, 0.8333, 0.1563], ["Si", 0.5, 0.3333, 0.1563], ["Si", 0.6667, 0.6667, 0.1563], ["Si", 0.8333, 0.0, 0.1563], ["Si", 0.6667, 0.1667, 0.1563], ["Si", 0.8333, 0.5, 0.1563], ["Si", 0.0, 0.8333, 0.1563], ["Si", 0.0, 0.3333, 0.1563], ["C", 1.0, 0.5, 0.1692], ["C", 0.1667, 0.8333, 0.1692], ["C", 0.0, 0.0, 0.1692], ["C", 0.1667, 0.3333, 0.1692], ["C", 0.3333, 0.6667, 0.1692], ["C", 0.3333, 0.1667, 0.1692], ["C", 0.5, 0.5, 0.1692], ["C", 0.6667, 0.8333, 0.1692], ["C", 0.5, 1.0, 0.1692], ["C", 0.6667, 0.3333, 0.1692], ["C", 0.8333, 0.6667, 0.1692], ["C", 0.8333, 0.1667, 0.1692], ["Si", 1.0, 0.5, 0.2084], ["Si", 0.1667, 0.8333, 0.2084], ["Si", 0.0, 0.0, 0.2084], ["Si", 0.1667, 0.3333, 0.2084], ["Si", 0.3333, 0.6667, 0.2084], ["Si", 0.3333, 0.1667, 0.2084], ["Si", 0.5, 0.5, 0.2084], ["Si", 0.6667, 0.8333, 0.2084], ["Si", 0.5, 1.0, 0.2084], ["Si", 0.6667, 0.3333, 0.2084], ["Si", 0.8333, 0.6667, 0.2084], ["Si", 0.8333, 0.1667, 0.2084], ["C", 0.1667, 0.6667, 0.2215], ["C", 0.3333, 0.0, 0.2215], ["C", 0.1667, 0.1667, 0.2215], ["C", 0.3333, 0.5, 0.2215], ["C", 0.5, 0.8333, 0.2215], ["C", 0.5, 0.3333, 0.2215], ["C", 0.6667, 0.6667, 0.2215], ["C", 0.8333, 0.0, 0.2215], ["C", 0.6667, 0.1667, 0.2215], ["C", 0.8333, 0.5, 0.2215], ["C", 0.0, 0.8333, 0.2215], ["C", 0.0, 0.3333, 0.2215], ["H", 0.1667, 0.6667, 0.2436], ["H", 0.3333, 0.0, 0.2436], ["H", 0.1667, 0.1667, 0.2436], ["H", 0.3333, 0.5, 0.2436], ["H", 0.5, 0.8333, 0.2436], ["H", 0.5, 0.3333, 0.2436], ["H", 0.6667, 0.6667, 0.2436], ["H", 0.8333, 0.0, 0.2436], ["H", 0.6667, 0.1667, 0.2436], ["H", 0.8333, 0.5, 0.2436], ["H", 0.0, 0.8333, 0.2436], ["H", 0.0, 0.3333, 0.2436], ["O", 0.0003, 0.2092, 0.848], ["Y", 0.8684, 0.01, 0.6267], ["O", 0.5023, 0.5179, 0.9659], ["O", 0.6012, 0.3106, 0.8081], ["O", 0.2925, 0.9444, 0.7078], ["O", 0.8576, 0.7973, 0.8012], ["O", 0.3271, 0.663, 0.9651], ["Y", 0.1085, 0.0951, 0.8726], ["Ho", 0.2513, 0.7321, 0.696], ["O", 0.6525, 0.3419, 0.6006], ["Y", 0.3494, 0.139, 0.8152], ["Y", 0.7828, 0.1283, 0.7508], ["Y", 0.8352, 0.1496, 0.8811], ["O", 0.9973, 0.0029, 0.9671], ["O", 0.0413, 0.3154, 0.7413], ["O", 0.0624, 0.7767, 0.7635], ["O", 0.3443, 0.1879, 0.8599], ["O", 0.5483, 0.0713, 0.7464], ["O", 0.0219, 0.7736, 0.6624], ["O", 0.9746, 0.475, 0.6007], ["O", 0.9384, 0.6771, 0.8499], ["Ho", 0.4823, 0.7023, 0.7402], ["O", 0.3412, 0.1788, 0.7692], ["Y", 0.0726, 0.6619, 0.6286], ["O", 0.3635, 0.1781, 0.967], ["O", 0.5634, 0.3033, 0.9131], ["O", 0.9632, 0.0659, 0.6696], ["Y", 0.0466, 0.3814, 0.9372], ["Y", 0.7666, 0.2919, 0.6288], ["O", 0.689, 0.5556, 0.766], ["Ho", 0.2953, 0.3269, 0.6284], ["O", 0.8508, 0.9419, 0.8652], ["Y", 0.4934, 0.8317, 0.6307], ["O", 0.8454, 0.1828, 0.9634], ["O", 0.3033, 0.929, 0.8026], ["O", 0.8896, 0.8083, 0.7085], ["O", 0.0324, 0.1773, 0.91], ["Ho", 0.0356, 0.7068, 0.9374], ["Y", 0.308, 0.9311, 0.757], ["Ho", 0.8507, 0.771, 0.7549], ["Ho", 0.9005, 0.0082, 0.8214], ["O", 0.3329, 0.1755, 0.6005], ["O", 0.6704, 0.8301, 0.6009], ["O", 0.4042, 0.4713, 0.7315], ["O", 0.816, 0.1138, 0.7951], ["O", 0.8437, 0.5913, 0.9066], ["O", 0.7655, 0.2983, 0.8565], ["O", 0.686, 0.8263, 0.6516], ["Y", 0.7487, 0.9015, 0.6947], ["O", 0.9457, 0.5387, 0.8022], ["O", 0.7159, 0.8756, 0.7437], ["Ho", 0.0681, 0.7926, 0.8125], ["O", 0.6792, 0.3537, 0.9664], ["O", 0.306, 0.1608, 0.6598], ["O", 0.4938, 0.7987, 0.7006], ["Y", 0.6565, 0.1828, 0.938], ["Y", 0.6529, 0.5111, 0.9385], ["Ho", 0.5489, 0.0946, 0.6989], ["Y", 0.1851, 0.1238, 0.9427], ["O", 0.1141, 0.5859, 0.9102], ["O", 0.8528, 0.6676, 0.602], ["O", 0.1464, 0.3177, 0.6004], ["O", 0.112, 0.0211, 0.8255], ["Y", 0.7373, 0.5614, 0.8135], ["O", 0.6756, 0.0017, 0.9142], ["O", 0.0465, 0.9314, 0.9106], ["Y", 0.6745, 0.6348, 0.6276], ["O", 0.0061, 0.5188, 0.9655], ["O", 0.1763, 0.8652, 0.9659], ["O", 0.3358, 0.6706, 0.6025], ["O", 0.1821, 0.8515, 0.6012], ["O", 0.6237, 0.5157, 0.6662], ["Y", 0.3543, 0.0317, 0.6299], ["O", 0.8263, 0.1582, 0.6021], ["O", 0.5748, 0.0956, 0.6525], ["O", 0.8439, 0.672, 0.9649], ["Ho", 0.8439, 0.9473, 0.9327], ["O", 0.2445, 0.3988, 0.6689], ["Y", 0.5696, 0.3234, 0.8701], ["Ho", 0.5897, 0.3174, 0.7573], ["O", 0.4979, 0.993, 0.6008], ["O", 0.5671, 0.2997, 0.7109], ["Ho", 0.1125, 0.9803, 0.6867], ["O", 0.0105, 0.9968, 0.6003], ["Ho", 0.5072, 0.7905, 0.9393], ["Y", 0.2266, 0.2856, 0.7504], ["O", 0.2946, 0.797, 0.6518], ["O", 0.8039, 0.3385, 0.7623], ["Ho", 0.9465, 0.5111, 0.8801], ["O", 0.4857, 0.4946, 0.6024], ["O", 0.284, 0.7064, 0.7465], ["O", 0.7818, 0.1232, 0.7037], ["O", 0.6319, 0.5374, 0.8535], ["Ho", 0.0268, 0.5394, 0.7556], ["Y", 0.7914, 0.7228, 0.8788], ["Y", 0.8571, 0.5892, 0.6863], ["O", 0.51, 0.9882, 0.9639], ["Ho", 0.4229, 0.3671, 0.6909], ["O", 0.0253, 0.5766, 0.7114], ["Y", 0.8123, 0.3031, 0.8115], ["Y", 0.0417, 0.273, 0.6936], ["O", 0.6819, 0.8484, 0.9668], ["O", 0.172, 0.3142, 0.9645], ["O", 0.1799, 0.1854, 0.7119], ["O", 0.8582, 0.3157, 0.9098], ["O", 0.9035, 0.4679, 0.656], ["O", 0.6674, 0.724, 0.9163]]}, "structure_after_r2scan": {"lattice_angstrom": [[9.228, 5.328, 0.0], [-9.228, 5.328, 0.0], [0.0, 0.0, 48.321]], "sites_fractional": [["Si", 0.9922, 0.4909, 0.5673], ["Si", 0.1668, 0.8346, 0.5672], ["Si", 0.0016, 0.9975, 0.5672], ["Si", 0.1584, 0.3277, 0.567], ["Si", 0.3289, 0.6627, 0.5685], ["Si", 0.3301, 0.1662, 0.5668], ["Si", 0.4908, 0.4944, 0.5675], ["Si", 0.6639, 0.8292, 0.5668], ["Si", 0.4975, 0.9965, 0.5671], ["Si", 0.6605, 0.3347, 0.5671], ["Si", 0.8373, 0.6651, 0.568], ["Si", 0.8297, 0.163, 0.5675], ["C", 0.1622, 0.6632, 0.5554], ["C", 0.3329, 0.0, 0.5543], ["C", 0.1642, 0.1645, 0.5538], ["C", 0.3275, 0.4967, 0.5546], ["C", 0.4973, 0.8298, 0.5544], ["C", 0.4951, 0.3322, 0.5539], ["C", 0.6646, 0.6614, 0.5557], ["C", 0.8317, 0.9971, 0.5548], ["C", 0.664, 0.1662, 0.5551], ["C", 0.8301, 0.4978, 0.5541], ["C", 0.9994, 0.8313, 0.5541], ["C", 0.9944, 0.328, 0.5539], ["Si", 0.1658, 0.6658, 0.5157], ["Si", 0.3332, 0.0001, 0.5151], ["Si", 0.1663, 0.1662, 0.515], ["Si", 0.3322, 0.4994, 0.5153], ["Si", 0.4993, 0.8325, 0.5152], ["Si", 0.499, 0.3333, 0.5149], ["Si", 0.6663, 0.6652, 0.5156], ["Si", 0.8333, 0.9998, 0.5153], ["Si", 0.6664, 0.1668, 0.5154], ["Si", 0.8329, 0.4999, 0.5151], ["Si", 0.9998, 0.8327, 0.5151], ["Si", 0.9988, 0.3322, 0.515], ["C", 0.1667, 0.5, 0.5021], ["C", 0.3333, 0.8333, 0.5021], ["C", 0.1667, 1.0, 0.5021], ["C", 0.3333, 0.3333, 0.5021], ["C", 0.5, 0.6667, 0.5021], ["C", 0.5, 0.1667, 0.5021], ["C", 0.6667, 0.5, 0.5021], ["C", 0.8333, 0.8333, 0.5021], ["C", 0.6667, 1.0, 0.5021], ["C", 0.8333, 0.3333, 0.5021], ["C", 0.0, 0.6667, 0.5021], ["C", 0.0, 0.1667, 0.5021], ["Si", 0.1667, 0.5, 0.4629], ["Si", 0.3333, 0.8333, 0.4629], ["Si", 0.1667, 1.0, 0.4629], ["Si", 0.3333, 0.3333, 0.4629], ["Si", 0.5, 0.6667, 0.4629], ["Si", 0.5, 0.1667, 0.4629], ["Si", 0.6667, 0.5, 0.4629], ["Si", 0.8333, 0.8333, 0.4629], ["Si", 0.6667, 1.0, 0.4629], ["Si", 0.8333, 0.3333, 0.4629], ["Si", 0.0, 0.6667, 0.4629], ["Si", 0.0, 0.1667, 0.4629], ["C", 0.1667, 0.6667, 0.4499], ["C", 0.3333, 0.0, 0.4499], ["C", 0.1667, 0.1667, 0.4499], ["C", 0.3333, 0.5, 0.4499], ["C", 0.5, 0.8333, 0.4499], ["C", 0.5, 0.3333, 0.4499], ["C", 0.6667, 0.6667, 0.4499], ["C", 0.8333, 0.0, 0.4499], ["C", 0.6667, 0.1667, 0.4499], ["C", 0.8333, 0.5, 0.4499], ["C", 0.0, 0.8333, 0.4499], ["C", 0.0, 0.3333, 0.4499], ["Si", 0.1667, 0.6667, 0.4108], ["Si", 0.3333, 0.0, 0.4108], ["Si", 0.1667, 0.1667, 0.4108], ["Si", 0.3333, 0.5, 0.4108], ["Si", 0.5, 0.8333, 0.4108], ["Si", 0.5, 0.3333, 0.4108], ["Si", 0.6667, 0.6667, 0.4108], ["Si", 0.8333, 0.0, 0.4108], ["Si", 0.6667, 0.1667, 0.4108], ["Si", 0.8333, 0.5, 0.4108], ["Si", 0.0, 0.8333, 0.4108], ["Si", 0.0, 0.3333, 0.4108], ["C", 1.0, 0.5, 0.3979], ["C", 0.1667, 0.8333, 0.3979], ["C", 0.0, 0.0, 0.3979], ["C", 0.1667, 0.3333, 0.3979], ["C", 0.3333, 0.6667, 0.3979], ["C", 0.3333, 0.1667, 0.3979], ["C", 0.5, 0.5, 0.3979], ["C", 0.6667, 0.8333, 0.3979], ["C", 0.5, 1.0, 0.3979], ["C", 0.6667, 0.3333, 0.3979], ["C", 0.8333, 0.6667, 0.3979], ["C", 0.8333, 0.1667, 0.3979], ["Si", 1.0, 0.5, 0.3587], ["Si", 0.1667, 0.8333, 0.3587], ["Si", 0.0, 0.0, 0.3587], ["Si", 0.1667, 0.3333, 0.3587], ["Si", 0.3333, 0.6667, 0.3587], ["Si", 0.3333, 0.1667, 0.3587], ["Si", 0.5, 0.5, 0.3587], ["Si", 0.6667, 0.8333, 0.3587], ["Si", 0.5, 1.0, 0.3587], ["Si", 0.6667, 0.3333, 0.3587], ["Si", 0.8333, 0.6667, 0.3587], ["Si", 0.8333, 0.1667, 0.3587], ["C", 0.1667, 0.6667, 0.3457], ["C", 0.3333, 0.0, 0.3457], ["C", 0.1667, 0.1667, 0.3457], ["C", 0.3333, 0.5, 0.3457], ["C", 0.5, 0.8333, 0.3457], ["C", 0.5, 0.3333, 0.3457], ["C", 0.6667, 0.6667, 0.3457], ["C", 0.8333, 0.0, 0.3457], ["C", 0.6667, 0.1667, 0.3457], ["C", 0.8333, 0.5, 0.3457], ["C", 0.0, 0.8333, 0.3457], ["C", 0.0, 0.3333, 0.3457], ["H", 0.1667, 0.6667, 0.3235], ["H", 0.3333, 0.0, 0.3235], ["H", 0.1667, 0.1667, 0.3235], ["H", 0.3333, 0.5, 0.3235], ["H", 0.5, 0.8333, 0.3235], ["H", 0.5, 0.3333, 0.3235], ["H", 0.6667, 0.6667, 0.3235], ["H", 0.8333, 0.0, 0.3235], ["H", 0.6667, 0.1667, 0.3235], ["H", 0.8333, 0.5, 0.3235], ["H", 0.0, 0.8333, 0.3235], ["H", 0.0, 0.3333, 0.3235], ["Si", 0.0024, 0.5067, 0.0001], ["Si", 0.1716, 0.8413, 0.9994], ["Si", 0.9999, 0.0005, 0.0012], ["Si", 0.1712, 0.3313, 0.9991], ["Si", 0.3304, 0.6642, 0.9992], ["Si", 0.3439, 0.1707, 0.0004], ["Si", 0.5003, 0.5043, 0.9997], ["Si", 0.6707, 0.8361, 0.0012], ["Si", 0.5022, 0.9968, 0.9985], ["Si", 0.6701, 0.338, 0.0005], ["Si", 0.8359, 0.6698, 0.9993], ["Si", 0.8385, 0.173, 0.9984], ["C", 0.1688, 0.6718, 0.0126], ["C", 0.3398, 0.0023, 0.0128], ["C", 0.1707, 0.1661, 0.0127], ["C", 0.3325, 0.4996, 0.0127], ["C", 0.5005, 0.8314, 0.0125], ["C", 0.5046, 0.3391, 0.0133], ["C", 0.6699, 0.6692, 0.0129], ["C", 0.8357, 0.0053, 0.0129], ["C", 0.6685, 0.1676, 0.0116], ["C", 0.8358, 0.5037, 0.0131], ["C", 0.0014, 0.8349, 0.0129], ["C", 0.005, 0.3377, 0.0117], ["Si", 0.1671, 0.6677, 0.0518], ["Si", 0.3347, 0.0001, 0.0518], ["Si", 0.1675, 0.1666, 0.0519], ["Si", 0.3328, 0.4996, 0.0518], ["Si", 0.4995, 0.8327, 0.0518], ["Si", 0.5007, 0.3344, 0.0521], ["Si", 0.6673, 0.6667, 0.052], ["Si", 0.8336, 0.0013, 0.0521], ["Si", 0.6666, 0.1663, 0.0515], ["Si", 0.8337, 0.501, 0.0521], ["Si", 0.9999, 0.8331, 0.052], ["Si", 0.001, 0.3341, 0.0515], ["C", 0.1667, 0.5, 0.065], ["C", 0.3333, 0.8333, 0.065], ["C", 0.1667, 1.0, 0.065], ["C", 0.3333, 0.3333, 0.065], ["C", 0.5, 0.6667, 0.065], ["C", 0.5, 0.1667, 0.065], ["C", 0.6667, 0.5, 0.065], ["C", 0.8333, 0.8333, 0.065], ["C", 0.6667, 1.0, 0.065], ["C", 0.8333, 0.3333, 0.065], ["C", 0.0, 0.6667, 0.065], ["C", 0.0, 0.1667, 0.065], ["Si", 0.1667, 0.5, 0.1042], ["Si", 0.3333, 0.8333, 0.1042], ["Si", 0.1667, 1.0, 0.1042], ["Si", 0.3333, 0.3333, 0.1042], ["Si", 0.5, 0.6667, 0.1042], ["Si", 0.5, 0.1667, 0.1042], ["Si", 0.6667, 0.5, 0.1042], ["Si", 0.8333, 0.8333, 0.1042], ["Si", 0.6667, 1.0, 0.1042], ["Si", 0.8333, 0.3333, 0.1042], ["Si", 0.0, 0.6667, 0.1042], ["Si", 0.0, 0.1667, 0.1042], ["C", 0.1667, 0.6667, 0.1173], ["C", 0.3333, 0.0, 0.1173], ["C", 0.1667, 0.1667, 0.1173], ["C", 0.3333, 0.5, 0.1173], ["C", 0.5, 0.8333, 0.1173], ["C", 0.5, 0.3333, 0.1173], ["C", 0.6667, 0.6667, 0.1173], ["C", 0.8333, 0.0, 0.1173], ["C", 0.6667, 0.1667, 0.1173], ["C", 0.8333, 0.5, 0.1173], ["C", 0.0, 0.8333, 0.1173], ["C", 0.0, 0.3333, 0.1173], ["Si", 0.1667, 0.6667, 0.1563], ["Si", 0.3333, 0.0, 0.1563], ["Si", 0.1667, 0.1667, 0.1563], ["Si", 0.3333, 0.5, 0.1563], ["Si", 0.5, 0.8333, 0.1563], ["Si", 0.5, 0.3333, 0.1563], ["Si", 0.6667, 0.6667, 0.1563], ["Si", 0.8333, 0.0, 0.1563], ["Si", 0.6667, 0.1667, 0.1563], ["Si", 0.8333, 0.5, 0.1563], ["Si", 0.0, 0.8333, 0.1563], ["Si", 0.0, 0.3333, 0.1563], ["C", 1.0, 0.5, 0.1692], ["C", 0.1667, 0.8333, 0.1692], ["C", 0.0, 0.0, 0.1692], ["C", 0.1667, 0.3333, 0.1692], ["C", 0.3333, 0.6667, 0.1692], ["C", 0.3333, 0.1667, 0.1692], ["C", 0.5, 0.5, 0.1692], ["C", 0.6667, 0.8333, 0.1692], ["C", 0.5, 1.0, 0.1692], ["C", 0.6667, 0.3333, 0.1692], ["C", 0.8333, 0.6667, 0.1692], ["C", 0.8333, 0.1667, 0.1692], ["Si", 1.0, 0.5, 0.2084], ["Si", 0.1667, 0.8333, 0.2084], ["Si", 0.0, 0.0, 0.2084], ["Si", 0.1667, 0.3333, 0.2084], ["Si", 0.3333, 0.6667, 0.2084], ["Si", 0.3333, 0.1667, 0.2084], ["Si", 0.5, 0.5, 0.2084], ["Si", 0.6667, 0.8333, 0.2084], ["Si", 0.5, 1.0, 0.2084], ["Si", 0.6667, 0.3333, 0.2084], ["Si", 0.8333, 0.6667, 0.2084], ["Si", 0.8333, 0.1667, 0.2084], ["C", 0.1667, 0.6667, 0.2215], ["C", 0.3333, 0.0, 0.2215], ["C", 0.1667, 0.1667, 0.2215], ["C", 0.3333, 0.5, 0.2215], ["C", 0.5, 0.8333, 0.2215], ["C", 0.5, 0.3333, 0.2215], ["C", 0.6667, 0.6667, 0.2215], ["C", 0.8333, 0.0, 0.2215], ["C", 0.6667, 0.1667, 0.2215], ["C", 0.8333, 0.5, 0.2215], ["C", 0.0, 0.8333, 0.2215], ["C", 0.0, 0.3333, 0.2215], ["H", 0.1667, 0.6667, 0.2436], ["H", 0.3333, 0.0, 0.2436], ["H", 0.1667, 0.1667, 0.2436], ["H", 0.3333, 0.5, 0.2436], ["H", 0.5, 0.8333, 0.2436], ["H", 0.5, 0.3333, 0.2436], ["H", 0.6667, 0.6667, 0.2436], ["H", 0.8333, 0.0, 0.2436], ["H", 0.6667, 0.1667, 0.2436], ["H", 0.8333, 0.5, 0.2436], ["H", 0.0, 0.8333, 0.2436], ["H", 0.0, 0.3333, 0.2436], ["O", 0.9428, 0.1957, 0.84], ["Y", 0.8574, 0.9993, 0.6263], ["O", 0.5006, 0.5147, 0.9662], ["O", 0.5823, 0.2747, 0.8089], ["O", 0.2682, 0.9331, 0.7083], ["O", 0.8299, 0.7648, 0.8015], ["O", 0.3241, 0.6581, 0.9653], ["Y", 0.0974, 0.0347, 0.875], ["Ho", 0.2092, 0.7234, 0.6932], ["O", 0.6491, 0.3436, 0.6008], ["Y", 0.3325, 0.1078, 0.8152], ["Y", 0.7429, 0.0858, 0.7518], ["Y", 0.8431, 0.1407, 0.8819], ["O", 0.9927, 0.0002, 0.9669], ["O", 0.0455, 0.3203, 0.7426], ["O", 0.0313, 0.754, 0.7636], ["O", 0.329, 0.1392, 0.8608], ["O", 0.5191, 0.0389, 0.7471], ["O", 0.0303, 0.7585, 0.6681], ["O", 0.9721, 0.4711, 0.6008], ["O", 0.9238, 0.6625, 0.8504], ["Ho", 0.4478, 0.69, 0.7353], ["O", 0.3245, 0.1632, 0.7704], ["Y", 0.0538, 0.6572, 0.6276], ["O", 0.3587, 0.1767, 0.9668], ["O", 0.5588, 0.2887, 0.913], ["O", 0.946, 0.0507, 0.6705], ["Y", 0.0479, 0.3879, 0.939], ["Y", 0.7546, 0.2823, 0.6283], ["O", 0.6794, 0.5182, 0.7663], ["Ho", 0.2881, 0.319, 0.6281], ["O", 0.8512, 0.9255, 0.8658], ["Y", 0.4828, 0.8211, 0.6306], ["O", 0.8475, 0.188, 0.9641], ["O", 0.2744, 0.8968, 0.8019], ["O", 0.8677, 0.7912, 0.709], ["O", 0.0412, 0.1597, 0.9057], ["Ho", 0.0281, 0.7037, 0.9377], ["Y", 0.2746, 0.9051, 0.756], ["Ho", 0.8171, 0.7382, 0.7555], ["Ho", 0.8822, 0.9817, 0.8216], ["O", 0.3296, 0.1727, 0.601], ["O", 0.6654, 0.8241, 0.6012], ["O", 0.3921, 0.4646, 0.7293], ["O", 0.7789, 0.063, 0.7945], ["O", 0.8302, 0.5791, 0.9066], ["O", 0.7546, 0.2901, 0.8578], ["O", 0.6736, 0.8085, 0.6518], ["Y", 0.7321, 0.8854, 0.6941], ["O", 0.9316, 0.5121, 0.8029], ["O", 0.6788, 0.8381, 0.7426], ["Ho", 0.0424, 0.7654, 0.8112], ["O", 0.6767, 0.3466, 0.9665], ["O", 0.2879, 0.144, 0.6606], ["O", 0.4679, 0.8043, 0.6983], ["Y", 0.6614, 0.1761, 0.9387], ["Y", 0.6445, 0.4964, 0.9392], ["Ho", 0.525, 0.0653, 0.6986], ["Y", 0.1812, 0.1245, 0.9432], ["O", 0.1049, 0.5833, 0.9103], ["O", 0.8516, 0.6677, 0.6027], ["O", 0.1443, 0.3161, 0.6006], ["O", 0.093, 0.9972, 0.8255], ["Y", 0.723, 0.5221, 0.8135], ["O", 0.6834, 0.9936, 0.9147], ["O", 0.0389, 0.9045, 0.913], ["Y", 0.6632, 0.619, 0.627], ["O", 0.0026, 0.519, 0.966], ["O", 0.1718, 0.8575, 0.9659], ["O", 0.3331, 0.6654, 0.6023], ["O", 0.175, 0.847, 0.6012], ["O", 0.6004, 0.5006, 0.6668], ["Y", 0.3448, 0.0224, 0.6296], ["O", 0.8226, 0.1535, 0.6024], ["O", 0.5644, 0.0874, 0.6533], ["O", 0.8379, 0.67, 0.9646], ["Ho", 0.8355, 0.9183, 0.9331], ["O", 0.2258, 0.3764, 0.6697], ["Y", 0.5536, 0.2931, 0.8702], ["Ho", 0.5726, 0.2824, 0.7583], ["O", 0.4943, 0.9899, 0.6013], ["O", 0.5398, 0.2699, 0.7123], ["Ho", 0.0981, 0.9738, 0.687], ["O", 0.0072, 0.9952, 0.601], ["Ho", 0.5045, 0.7872, 0.9404], ["Y", 0.2248, 0.283, 0.7509], ["O", 0.282, 0.7913, 0.6505], ["O", 0.7852, 0.3018, 0.7635], ["Ho", 0.9331, 0.499, 0.8811], ["O", 0.4758, 0.4867, 0.6025], ["O", 0.2505, 0.6874, 0.7446], ["O", 0.7628, 0.103, 0.7053], ["O", 0.6107, 0.5054, 0.8529], ["Ho", 0.0008, 0.5078, 0.755], ["Y", 0.7623, 0.6928, 0.8777], ["Y", 0.8352, 0.5749, 0.6872], ["O", 0.5113, 0.9836, 0.9641], ["Ho", 0.4073, 0.3466, 0.6908], ["O", 0.9922, 0.5472, 0.7114], ["Y", 0.8121, 0.2677, 0.8138], ["Y", 0.0294, 0.2596, 0.6955], ["O", 0.6794, 0.8431, 0.9669], ["O", 0.1691, 0.3126, 0.9646], ["O", 0.161, 0.1685, 0.7138], ["O", 0.8639, 0.3078, 0.91], ["O", 0.8765, 0.4676, 0.6541], ["O", 0.6551, 0.7086, 0.9161]]}, "definitions": "The barrier for holes is the channel's valence edge less the insulator's, and that for electrons is the insulator's conduction edge less the channel's. By our own rule, the glass's valence edge passes over one filled level for every 20 anions, which in oxides usually puts it 0.2 to 0.7 eV under the highest, and with nitrogen can put it further. Its conduction edge passes over up to as many empty levels that are spread over fewer than ten atoms.", "run_times": ["r²SCAN and HSE06 on the channel's crystal in our DFT code (8 atoms): 8 s on 16 vCPUs (Intel Xeon).", "melt, quench and vibrations of the glass with PET-MAD, 6 runs (100 atoms): 1,568 to 2,231 s each on 4 vCPUs (AMD EPYC).", "r²SCAN relaxation of the glass in our DFT code, 6 runs (100 atoms): 233 to 641 s each on 16 vCPUs (Intel Xeon).", "levels of the glass in our DFT code, once with HSE06 and twice with dielectric-dependent PBE0, 6 runs (100 atoms): 333 to 576 s each on 16 vCPUs (Intel Xeon).", "melt and quench of the insulator on the channel with PET-MAD, 10 runs (275 atoms): 631 to 1,515 s each on 16 vCPUs (AMD EPYC, Intel Xeon).", "r²SCAN relaxation of the stack in our DFT code, 10 runs (371 atoms): 283 to 717 s each on 16 vCPUs (Intel Xeon)."]}